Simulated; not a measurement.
{"formula": "Ta5NbIr2", "space_group": "P-4m2", "property": "optical response and colour of a metal", "method": {"name": "r²SCAN", "program": "dft", "known_error": "In our tests on 21 metals, its reflectance near 633 nm missed the measured one by 4 percentage points in the median, but by 19 to 28 in copper, TiN and AuAl₂, and in an earlier test by 38 in VN."}, "notes": ["The spectrum is that of independent particles, without local fields or spin–orbit coupling. The free electrons' damping isn't calculated, but taken as 0.1 eV. The transitions between bands are smeared by 0.1 eV, and their lifetimes, which would smooth peaks and dips, are left out.", "A reflectance is a flat surface's at normal incidence, and the colour is that of its mirror reflection in daylight. They and ε are means over polarisations. The film is free-standing and has that mean ε, and the sunlight is AM1.5G. The sphere is far smaller than the wavelength, and a value for a range is a mean over photon energy.", "The lowest plasmon is taken as the first energy at which ε₁ rises through zero with an ε₂ under 2, or under 5 if that zero is sharp. The strongest peak of energy loss can lie far higher. Over 8 eV ε₁ often grazes zero, so the plasmon can be many eV wide, and another zero could have counted. Its energy hasn't been tested against measurement."], "values": {"unscreened_plasma_energy_of_free_electrons_eV": 3.86, "polarisation_of_plasmon_and_onset": "none, as they are those of the mean ε", "lowest_plasmon_eV": 23.15, "interband_onset_eV": null, "reflectance_percent": {"450 nm": 67, "550 nm": 62, "633 nm": 61, "650 nm": 61}, "permittivity_at_633_nm": {"ε1": 5.1, "ε2": 37}, "interband_ε2": {"0.5 eV": 86, "0.75 eV": 64, "1 eV": 56, "1.25 eV": 39, "1.5 eV": 39, "2 eV": 37, "3 eV": 19, "5 eV": 9.0}, "colour_CIELAB": {"L*": 83, "a*": 1, "b*": -3, "C*": 3}, "sunlight_absorbed_by_an_opaque_piece_percent": 36, "daylight_through_a_10_nm_film_percent": 11, "width_of_hyperbolic_range_eV": 0.0, "absorption_of_a_small_sphere_in_water_um2_per_um3": {"400 to 700 nm": 8.9, "700 to 1350 nm": 3.3}, "mean_interband_ε2_from_800_to_2500_nm": 55}, "structure": {"cell": {"a": 5.149, "c": 5.126}, "sites": [["Ta", "1a", 0, 0, 0], ["Ta", "4k", 0.2503, 0.5, 0.2497], ["Nb", "1d", 0, 0, 0.5], ["Ir", "2g", 0, 0.5, 0.7516]], "relaxed_in": "r²SCAN", "starting_structure": "a calculated one from the Open Quantum Materials Database"}, "ground_state": {"method": "r²SCAN", "program": "dft", "energy_above_hull_meV_per_atom": 0, "magnetic_order": "none"}, "notes_on_the_results": {"notes": ["The mean ε₁ first rises through zero at 0.35 eV, but with an ε₂ of 84 that is too damped to count as a plasmon. The lowest zero that is sharp, or has little loss, is the plasmon at 23.15 eV.", "Up to 8 eV, the mean ε₂ of the transitions between bands has local peaks of 87 at 0.6 eV and 11 at 5.7 eV. It is already over 1 at 0.3 eV, the lowest energy that is looked at, so no onset is given. A clear window, in which it stays under 1 just above the plasmon, is looked for only where the plasmon lies under 5 eV.", "The absorption of a small sphere of it in water has no strong, clear peak between 0.5 and 5 eV, but rises to 53 μm² per μm³ by 5 eV. The sphere's plasmon needs ε₁ near −3.5 and a small ε₂.", "From 2.21 eV to 2.40 eV, ε₁ is negative for one polarisation and positive for another, and that is the widest of several such stretches. But to count as hyperbolic it has to be larger in size than ε₂ in both, and no such range is 0.05 eV wide. Within that stretch it comes nearest at 2.32 eV, where ε is 0.37 + 33i across c and −3.3 + 35i along c."]}, "run_times": {"this_property": ["r²SCAN single point with independent-particle optics (8 atoms, 432 k-points, 139 bands, k·p interpolation between the k-points): 98 s on 4 vCPUs (AMD EPYC)."]}}